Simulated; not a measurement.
{"formula": "CaScAl", "space_group": "P6_3/mmc", "property": "orbital make-up of the electronic states", "method": {"name": "r²SCAN, with Löwdin's projections of the states", "program": "our DFT code", "known_error": "In our tests on 61 crystals, our DFT code and VASP agreed within 0.05 eV on a centre and 1 point on a share nine times in ten, but another choice of orbitals often changes a share by 10 to 60% of itself, and typically moves a centre by 0.1 eV, or by 0.3 for an early metal's d and 0.7 for a metal's p."}, "notes": ["Our DFT code projects the states on free atoms' orbitals, made orthogonal by Löwdin's method, and our own script averages over energy, so counts and shares are approximate.", "A shell's centre is the mean energy of the middle 80% of its filled states, over all its element's atoms, and its marks are the means around their 10% and 90% points. Its count includes its share of the bonds, so a formally empty shell has one too.", "Energies are from the Fermi level, and states are counted down to −17 eV. A shell may have gaps between its marks, so its centre is a mean and needn't be a level. Weight in a distant band can pull a mark far out, and the centre too.", "Densities of states are of both spins, and are converged to about 5%, except beside narrow peaks and in dips. Those at the Fermi level are averaged over about 0.1 eV, so beside a steep edge they take in its tail.", "The rest of the states lies in shells that aren't named, such as most elements' outer s, or in no orbital, as between the atoms. Most metals' empty p shells aren't projected on, so their neighbours' counts and shares take in part of that weight.", "The empty d shell of Ca is projected on for the shares, and not for the counts.", "The d shells of Ca and Sc are wide enough to take in part of the neighbours' states, so their weight in the filled states and at the Fermi level can be too high."], "structure": {"cell": {"a": 5.089, "c": 6.678}, "sites": [["Ca", "2a", 0, 0, 0], ["Sc", "2c", "1/3", "2/3", 0.25], ["Al", "2d", "1/3", "2/3", 0.75]], "relaxed_in": "r²SCAN", "starting_structure": "a calculated one from the Alexandria database"}, "values": {"filled_shells": {"Sc 3d": {"electrons_per_atom": 1.8, "centre_eV": -1.05, "lower_mark_eV": -3.3, "upper_mark_eV": -0.4}, "Al 3p": {"electrons_per_atom": 3.2, "centre_eV": -1.35, "lower_mark_eV": -2.8, "upper_mark_eV": -0.4}}, "states_at_the_fermi_level_per_eV_per_atom": 0.22, "mean_states_per_eV_per_atom_in_ranges_from_the_fermi_level": {"−1.5 to 0 eV": 0.87, "−0.3 to 0 eV": 0.34, "0 to 0.3 eV": 0.26, "0 to 1.5 eV": 0.98}, "shares_at_the_fermi_level_percent": {"Sc 3d": 39, "Ca 3d": 27, "Al 3p": 23, "the rest": 10}, "states_at_the_fermi_level_per_eV_per_atom_of_its_element": {"Ca 3d": 0.18, "Sc 3d": 0.26, "Al 3p": 0.15}}, "ground_state": {"method": "r²SCAN", "program": "our DFT code", "energy_above_hull_meV_per_atom": 122, "magnetic_order": "none"}, "notes_on_the_results": {"notes": ["Within 1.5 eV of the Fermi level the density of states, per eV and atom and averaged over about 0.1 eV, is highest (1.69) at +0.95 eV. It stays above half of that from +0.38 to +1.23 eV. Within 1.5 eV of the Fermi level it is lowest (0.21) at +0.05 eV."]}, "run_times": {"this_property": ["Our DFT code, r²SCAN single point with density of states, 2 runs (6 atoms, 384 k-points, 2,250-point k-mesh for the density of states): 26 to 36 s each on 4 vCPUs (Intel Xeon).", "Of these, the runs added for the analysis of the shells (methods run: r²SCAN) used 1.7 vCPU-minutes.", "Of these, the runs added for the analysis of the Fermi level (methods run: r²SCAN) used 2.4 vCPU-minutes.", "A calculation may also rest on runs that weren't added for it."]}}